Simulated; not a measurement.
{"formula": "NpOBr", "space_group": "R-3m", "property": "magnetic ordering temperature, exchange couplings and magnons", "method": {"name": "r²SCAN+rVV10 fit to collinear orders' energies, with a classical Monte Carlo", "program": "The DFT code and UppASD 6.0.2", "known_error": "Our tests had too few crystals with such spins to give its error."}, "notes": ["These values belong to the calculated collinear order, which may well not be the real one, and another order would have others.", "The couplings are from the energies of collinear orders, with the relaxed crystal held. 14 runs were made, in cells of up to 24 atoms. The k-meshes have 24 to 100 points. The order's distortion, which is averaged out of the structure, is left out of these runs too. It lowers the calculated order, so the model can understate that order's stability and its ordering temperature.", "The Curie–Weiss temperature is much rougher than an ordering temperature, and can have the wrong sign where couplings compete.", "With the same couplings, quantum spins S would have mean-field and Curie–Weiss temperatures (S + 1)/S times as large as these classical ones.", "The remaining notes are on the crystal's structure and ground state.", "A partly filled 5f shell has several states in r²SCAN, and a calculation can end in one that is up to 0.1 eV per atom above the lowest, with another gap and another ranking of the magnetic orders.", "The ground state's moments on neptunium are the spins alone, without the orbital moments that spin–orbit coupling brings. The real moments on neptunium, and their order, may be quite different, or they may vanish.", "r²SCAN puts the filled 5f levels of neptunium too high and the empty ones too low, so the real gap may be much wider than r²SCAN's, as it was by 1.5 to 2 eV in our tests of three dioxides.", "With spin–orbit coupling a gap in r²SCAN+rVV10 is usually too narrow, so it needn't be nearer the real one than the gap without.", "r²SCAN+rVV10 can choose the wrong magnetic order, or give one to a crystal that really has none."], "caution": "Some of these results are doubtful; see the notes after them.", "values": {"neel_temperature_K": null}, "structure": {"cell": {"a": 3.952, "c": 30.331}, "sites": [["Np", "6c", 0, 0, 0.216], ["O", "6c", 0, 0, 0.1377], ["Br", "6c", 0, 0, 0.3851]], "relaxed_in": "r²SCAN+rVV10", "starting_structure": "a calculated one from the Alexandria database"}, "ground_state": {"method": "r²SCAN+rVV10", "program": "dft", "energy_above_hull_meV_per_atom": 68, "magnetic_order": "antiferromagnetic"}, "notes_on_the_results": {"notes": ["Because of the f moments of Np, none of the figures below is given as a value.", "They are fitted to E = −Σ J e·e over pairs of unit vectors, so a positive J favours parallel spins. There are 6 couplings, out to 7.5 Å, which take in those of longer bonds. The fit misses the energies by 0.02 meV per spin, where those energies span 150 meV per spin. The spins are Np 4.0 μB, by the orders' net moments. Spin–orbit coupling is left out, and the functional describes the f moments of Np badly, so what follows may be far from the truth.", "The chief couplings in meV, each with the first atom's number of such neighbours and how their spins lie: Np–Np −3.5 (3 at 3.76 Å, 67% opposed), +31.1 (6 at 3.95 Å, 67% opposed), −0.8 (3 at 5.46 Å, parallel), +0.24 (6 at 6.74 Å, 67% opposed), −66.2 (6 at 6.85 Å, 67% opposed), +0.03 (3 at 7.48 Å, 33% opposed).", "All of one atom's couplings add up to: Np +70.8 meV. In such a sum each counts as positive where it favours this order. In the model, parallel spins lie 146 meV per spin above this order, with the structure held.", "Cooled in UppASD, the model ends in a spiral or canted state, 75 meV per spin below this order. That gain is 67.9% of the cooled state's energy. In that state the Np–Np pairs at 6.85 Å that are parallel in this order have a mean cosine of −0.90, and the Np–Np pairs at 6.85 Å that are opposed in this order have a mean cosine of −0.22.", "In a classical Monte Carlo (UppASD) the cooled state orders at 311 K, against 853 K in mean field. That state isn't the collinear order that was calculated. In one direction its order has next to no stiffness, since its layers or chains are hardly coupled or since couplings cancel, and a lone layer or chain of such spins never quite orders. So the Monte Carlo's figure is only an estimate: the temperature at which the order spreads across the finite sample that was simulated, or across one of its layers. Whether and where the real crystal orders would depend on its anisotropy and on quantum fluctuations, which are left out. The Curie–Weiss temperature is −858 K for these classical spins.", "The remaining notes are on the crystal's structure and ground state.", "The crystal lies 68 meV per atom above another structure of this formula, one built by analogy with a form of PuOBr, in space group P4/nmm.", "In its magnetic order, a distortion strains the crystal by up to 0.5% and shifts atoms by up to 0.03 Å, which is averaged out in the structure that is given."]}, "run_times": {"this_property": ["r²SCAN+rVV10 single point, 11 runs (spin-polarised): from 51 s (6 atoms, 100 k-points) to 5.5 min (12 atoms, 36 k-points) on 4 vCPUs (Intel Xeon), summing to 31 min.", "r²SCAN+rVV10 single point, 3 runs (24 atoms, 24 k-points, spin-polarised): 5.2 to 8.7 min each on 16 vCPUs (Intel Xeon), summing to 19 min.", "r²SCAN+rVV10 single point, with its SCF unconverged (24 atoms, 24 k-points, spin-polarised): 2.3 min on 16 vCPUs (Intel Xeon).", "UppASD, classical Heisenberg Monte Carlo temperature scan with the model's ground state (4 spins and 54 couplings per cell, supercells of some thousands of spins): 72 s on 16 vCPUs (AMD EPYC).", "Together these used 8.1 vCPU-hours."]}}